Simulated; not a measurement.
{"formula": "CdS", "space_group": "P6_3mc", "property": "point defect", "of": {"defect": "In on Cd's site", "site": ["Cd", "2a", 0, 0, 0]}, "method": {"name": "HSE06 supercell at one k-point, with the atoms held where r²SCAN+rVV10 left them after a search in PBEsol, and corrected for its size", "program": "VASP 6.6.1, with our DFT code for the band gap and the permittivities, and pydefect 0.10.1 for the correction", "known_error": "Twenty donors' levels were 0.13 eV from measured ones on average, but the eight deeper than 0.1 eV were 0.3 off and the worst 1.2."}, "notes": ["Charges from +1 to −1 were calculated, in a supercell of 56 atoms whose images lie 11.0 Å apart. There, at one mean-value k-point, away from Γ, VASP relaxed 13 defect structures with PBEsol, and then, with r²SCAN+rVV10, the best at each charge that the defect held. A relaxation stops, often at its first step in the second functional, once it is predicted to gain under 4 meV more in the first or 8 meV in the second, and that gain is counted. One that runs out of steps may have up to 50 meV left. The size correction (after Kumagai and Oba) uses a static permittivity of 8.7 to 9.0 by axis. Of two sites it is on the one that is lowest at a charge of +1, by 0.00 eV in PBEsol. Its other charges were started only there, and on another site its levels may differ.", "Only the nearest neighbours are listed, so longer bonds may be left out.", "A shallow level's depth isn't the hybrid's own, since the model takes its mass and permittivity from the study in r²SCAN.", "The remaining notes are on the crystal's structure and ground state.", "A crystal with this formula and space group has been made, but this one began from another, predicted structure, and needn't have the same arrangement of atoms.", "The gap in r²SCAN+rVV10 is typically 20 to 30% too narrow, by our tests."], "structure": {"cell": {"a": 4.141, "c": 13.489}, "sites": [["Cd", "2a", 0, 0, 0], ["Cd", "2b", "1/3", "2/3", 0.2502], ["S", "2a", 0, 0, 0.188], ["S", "2b", "1/3", "2/3", 0.4382]], "relaxed_in": "r²SCAN+rVV10", "starting_structure": "a calculated one from the Alexandria database"}, "values": {"host_band_gap_eV": 2.18, "stable_charges": [1, 0], "transition_levels": [{"charges": "+1/0", "above_valence_band_eV": 2.16, "below_conduction_band_eV": 0.03, "kind": "shallow donor"}]}, "ground_state": {"method": "r²SCAN+rVV10", "program": "our DFT code", "energy_above_hull_meV_per_atom": 0, "magnetic_order": "none"}, "notes_on_the_results": {"notes": ["VASP then ran HSE06 on two of the defect's structures and on the perfect cell, with the atoms held. Those are the states that were stable in r²SCAN or might become so, and the hybrid hasn't tested any other charge. The valence-band top is the perfect cell's highest level, moved by r²SCAN's step from its k-point to the true top, and the gap of 2.2 eV is HSE06's by our DFT code.", "As the Fermi level rises through the gap, the defect's charge goes from +1 to 0. (+1/0) is shallow: no deeper state of its electron was found, and a hydrogen-like model with a calculated band mass of 0.16 free-electron masses binds it by roughly 0.029 eV. No negative state was found to be stable in the gap.", "Counting from the valence-band top, the study from r²SCAN+rVV10's energies, in the same gap, has (+1/0) shallow, about 0.029 eV from the conduction-band bottom by a hydrogen-like model.", "At a charge of +1, it has 4 S at 2.46 Å, where Cd had 4 S at 2.53 Å.", "At a charge of −1 the extra electrons spread widely from each of the search's usual starting structures that settled in PBEsol, whose conduction band lies too low. So four distorted starting structures were relaxed again at a k-point where that band lies 0.94 eV higher. The lowest structure that kept those electrons localised was relaxed in r²SCAN+rVV10 at the usual k-point, and kept them there too."]}, "run_times": {"this_property": ["Our DFT code, r²SCAN single point, 2 runs (8 atoms): 5 s (72 k-points) and 13 s (243 k-points) on 4 vCPUs (AMD EPYC).", "Our DFT code, r²SCAN single point with band energies, 3 runs (8 atoms): from 8 s (72 k-points, bands at 46 k-points) to 10 s (147 k-points, bands at 4 k-points) on 4 vCPUs (AMD EPYC), summing to 27 s.", "Our DFT code, HSE06 single point (8 atoms, 72 k-points): 27 s on 16 vCPUs (AMD EPYC).", "Our DFT code, r²SCAN DFPT Γ-point phonons, permittivity and Born charges with their ground state (8 atoms, 98 k-points, 300-point k-mesh for the density and further k-points of its own for the field's response): 65 s on 16 vCPUs (AMD EPYC).", "pydefect, finite-size charge corrections, 17 runs: 2 to 4 s each on 4 vCPUs, summing to 45 s.", "Its runs, timed or not, include those on the perfect crystal, and the semilocal search for the defect's structures."]}}